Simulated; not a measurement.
{"formula": "InVSbO6", "space_group": "C2/c", "property": "Mössbauer parameters", "of": {"nucleus": "121Sb"}, "method": {"name": "r²SCAN", "program": "dft", "known_error": "In our tests its isomer shifts missed 16 measured ones by 0.5 mm/s on average, and its quadrupole couplings missed 83 measured ones of various elements, three of them Sb's, by 10% in the median."}, "notes": ["The parameters are for atoms at rest. Velocities are for the γ ray of 37.13 keV. They are calculated without the U, on the structure and in the magnetic order that r²SCAN+U gave. The coupling is eQVzz, for the ground level's tabulated quadrupole moment Q of −543 mb (Stone, IAEA, INDC(NDS)-0833, 2021).", "The hyperfine field rests on the calculated magnetic order, leaves out its orbital and dipolar parts, and isn't given as a value. At Sb in Pd₂MnSb it was 15% too large (Phys. Rev. C 13, OSTI 7362589).", "The isomer shift is against InSb, from the density at the nucleus by a straight line that is fitted to the measured shifts of 16 sites. In our tests that line put InSb itself at +0.47 mm/s, and not at zero. How well it ranks similar crystals hasn't been tested.", "Spin–orbit coupling is left out, which can move the gradients at and beside In and Sb. In our tests it moved some heavy elements' by next to nothing, and Bi's in Bi₂Se₃ by over half.", "The gradients are those of the magnetic state, whose order, uneven filling of the orbitals or slight distortion can give a site a gradient or an asymmetry that the structure's symmetry forbids.", "The remaining notes are on the crystal's structure and ground state.", "r²SCAN+U can choose the wrong magnetic order, or give one to a crystal that really has none.", "A U can give moments to a compound with one d electron that really has none, as it does the metal SrVO₃, and VO₂, whose ions really pair.", "With a U, an order of the d orbitals can distort a crystal far more than it really does."], "caution": "The crystal's structure or ground state is in some doubt; see the notes after the results.", "values": {"sites": {"Sb": {"isomer_shift_mm_per_s": 7.8, "quadrupole_coupling_mm_per_s": 3.32, "Vzz_1e21_V_per_m2": -7.57, "asymmetry": 0.67, "Vzz_axis": "towards a neighbouring O", "contact_hyperfine_field_T": null}}}, "structure": {"cell": {"a": 5.045, "b": 8.99, "c": 9.161, "beta": 90.78}, "sites": [["In", "4a", 0, 0, 0], ["V", "4e", 0, 0.3369, 0.25], ["Sb", "4e", 0, 0.6628, 0.25], ["O", "8f", 0.144, 0.4945, 0.1349], ["O", "8f", 0.1727, 0.1744, 0.1332], ["O", "8f", 0.1871, 0.1798, 0.6366]], "relaxed_in": "r²SCAN+U (U = 1 eV on V)", "starting_structure": "a calculated one from the Alexandria database"}, "ground_state": {"method": "r²SCAN+U", "program": "dft", "energy_above_hull_meV_per_atom": 52, "magnetic_order": "ferromagnetic", "kind_of_order_is_decided_in_this_method": false}, "notes_on_the_results": {"notes": ["At Sb the calculation gives a contact hyperfine field of +35.5 T, counted as positive along the crystal's net spin moment.", "By Löwdin's projections, Sb's valence shell holds 0.99 s and 1.75 p electrons, of which the p orbital along the axis of Vzz holds 0.59 electrons, and the two across it 0.58 each on average. These counts move charge from anions to cations, so they compare only between sites with like neighbours, and to about 0.03 electron. In our tests an imbalance of under 0.2 electron followed the gradient poorly. In a few test crystals an s electron was worth about −19 mm/s of shift, and a p electron +1.", "The remaining notes are on the crystal's structure and ground state.", "The crystal's relaxation began in space group P-31c with 18 atoms in the primitive cell, and didn't keep that symmetry.", "The magnetic order is undecided, since the lowest states are too close to rank with confidence.", "The gap depends on the order: in r²SCAN+U and on the same k-points, another state, with opposed spins and no net moment, has a gap that is 0.10 eV wider.", "The electrons with a U may settle in several states, and this is the lowest that a search found in this cell."]}, "run_times": {"this_property": ["r²SCAN single point (18 atoms, 48 k-points, spin-polarised): 33 s on 4 vCPUs (AMD EPYC).", "r²SCAN single point, 2 runs (18 atoms, 180 k-points, spin-polarised): 29 to 30 s each on 16 vCPUs (AMD EPYC).", "r²SCAN single point with electric field gradients (18 atoms, 180 k-points, spin-polarised): 23 s on 16 vCPUs (AMD EPYC).", "Together these used 24 vCPU-minutes."]}}